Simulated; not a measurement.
{"formula": "C18H10Ca2CuO14", "space_group": "P-1", "property": "electronic permittivity and Born charges", "method": {"name": "HSE06 perturbation theory, with the ions held, on the structure from r²SCAN+rVV10, in its magnetic order", "program": "dft", "known_error": "In our tests of HSE06 on 15 magnetic insulators, beside four in which it gave no value or didn't finish, the electronic permittivity was typically 6% from the measured one, and no crystal's mean error was much over 10%, except in two compounds of Eu, whose values were 20 and 51% too high, but no tested crystal was molecular or hydrogen-bonded."}, "notes": ["The indices and the reflectance, at normal incidence, hold well below the gap and above the vibrations, and the polarisability is by Clausius and Mossotti's relation. A single permittivity is a mean over directions, and the single index and the reflectance follow from the mean electronic permittivity. The principal indices are listed lowest first, and the birefringence is their spread.", "Tensors have x along a and y in the plane of a and b, and a Born tensor is that of the atom at its site's listed position, with a row for each direction of the field. An element's sites are numbered in the structure's order.", "The structure's stability wasn't tested in HSE06.", "The remaining notes are on the crystal's structure and ground state.", "r²SCAN binds monovalent Cu in oxides too weakly against divalent Cu and the metal, by about 0.1 eV for each Cu atom in our test against measurement. So it makes Cu₂O unstable against CuO and Cu, though the real one is stable.", "Without a U, the gap in r²SCAN+rVV10 of a compound with moments on an open d shell can be several times too narrow.", "r²SCAN+rVV10 can choose the wrong magnetic order, or give one to a crystal that really has none."], "caution": "The crystal's structure or ground state is in some doubt; see the notes after the results.", "structure": {"cell": {"a": 6.497, "b": 8.729, "c": 8.873, "alpha": 103.27, "beta": 110.47, "gamma": 92.68}, "sites": [["Ca", "2i", 0.3641, 0.206, 0.4122], ["Cu", "1a", 0, 0, 0], ["H", "2i", 0.0682, 1.0076, 0.6852], ["H", "2i", 0.1077, 0.8347, 0.6096], ["H", "2i", 0.1664, 0.3267, 0.7251], ["H", "2i", 0.3055, 0.5807, 0.2312], ["H", "2i", 0.3355, 0.8329, 0.8753], ["C", "2i", 0.1845, 0.292, 0.0309], ["C", "2i", 0.2099, 0.4377, 0.8212], ["C", "2i", 0.229, 0.4388, 0.9823], ["C", "2i", 0.2524, 0.5792, 0.7827], ["C", "2i", 0.268, 0.5722, 0.6169], ["C", "2i", 0.2904, 0.5817, 0.1058], ["C", "2i", 0.3019, 0.7226, 0.9043], ["C", "2i", 0.3219, 0.7235, 0.0662], ["C", "2i", 0.3754, 0.8746, 0.1978], ["O", "2i", 0.0057, 0.0993, 0.3738], ["O", "2i", 0.1084, 0.161, 0.9157], ["O", "2i", 0.2151, 0.3035, 0.1795], ["O", "2i", 0.2709, 0.4392, 0.5287], ["O", "2i", 0.301, 0.9988, 0.1558], ["O", "2i", 0.2884, 0.7025, 0.578], ["O", "2i", 0.4905, 0.8829, 0.3459]], "relaxed_in": "r²SCAN+rVV10", "starting_structure": "a measured one from the Crystallography Open Database"}, "values": {"electronic_permittivity": 2.88, "refractive_index": 1.7, "principal_refractive_indices": [1.532, 1.741, 1.806], "birefringence": 0.274, "reflectance_below_the_gap": 0.067, "electronic_polarisability_Å3_per_formula_unit": 41.8, "electronic_permittivity_tensor": [[2.39, 0.06, -0.16], [0.06, 3.25, -0.02], [-0.16, -0.02, 2.99]], "born_charges_e": [{"site": "Ca", "mean": 2.75, "tensor": [[2.38, -0.06, -0.07], [0.01, 2.64, 0.12], [-0.25, 0.01, 3.23]]}, {"site": "Cu", "mean": 2.06, "tensor": [[1.96, 0.19, 0.49], [-0.08, 2.95, -0.66], [0.46, -0.1, 1.28]]}, {"site": "H1", "mean": 0.51, "tensor": [[0.31, 0, -0.08], [-0.06, 0.59, 0.15], [-0.08, 0.14, 0.62]]}, {"site": "H2", "mean": 0.68, "tensor": [[0.76, -0.45, -0.11], [-0.57, 0.87, 0.04], [-0.03, 0, 0.42]]}, {"site": "H3", "mean": 0.16, "tensor": [[0.18, 0.01, -0.02], [0.02, 0.12, -0.08], [0, -0.07, 0.18]]}, {"site": "H4", "mean": 0.17, "tensor": [[0.17, 0.01, 0.01], [0.03, 0.19, 0], [0.01, -0.02, 0.14]]}, {"site": "H5", "mean": 0.14, "tensor": [[0.19, -0.02, -0.01], [-0.04, 0.07, 0.02], [0, 0.02, 0.16]]}, {"site": "C1", "mean": 1.83, "tensor": [[0.77, 0.66, 0.12], [0.51, 2.78, 0.49], [-0.29, -0.01, 1.95]]}, {"site": "C2", "mean": 0.07, "tensor": [[-0.02, 0.02, -0.03], [0, 0.1, -0.14], [0.05, -0.06, 0.12]]}, {"site": "C3", "mean": -0.38, "tensor": [[-0.12, -0.16, 0.09], [-0.13, -0.64, 0], [0.09, 0.06, -0.38]]}, {"site": "C4", "mean": -0.4, "tensor": [[-0.15, 0, 0.21], [-0.07, -0.46, 0.08], [0.2, 0.02, -0.59]]}, {"site": "C5", "mean": 1.99, "tensor": [[0.79, 0.01, -0.89], [0.15, 2.57, -0.2], [-0.87, 0, 2.6]]}, {"site": "C6", "mean": 0.06, "tensor": [[0.03, -0.02, 0.05], [-0.07, 0.22, 0.03], [-0.05, 0.01, -0.07]]}, {"site": "C7", "mean": 0.05, "tensor": [[-0.07, -0.01, -0.09], [0.09, 0.01, 0.1], [0.01, 0.06, 0.21]]}, {"site": "C8", "mean": -0.44, "tensor": [[-0.15, 0.05, 0.06], [0.05, -0.64, -0.21], [0.03, -0.08, -0.55]]}, {"site": "C9", "mean": 2.15, "tensor": [[0.76, -1.07, 0.46], [-0.7, 3.06, 0.22], [0.41, -0.08, 2.64]]}, {"site": "O1", "mean": -1.16, "tensor": [[-1.16, 0.14, 0.11], [0.29, -1.24, -0.06], [0.01, -0.08, -1.06]]}, {"site": "O2", "mean": -1.47, "tensor": [[-0.86, -0.45, -0.1], [-0.4, -2.39, -0.64], [0.02, -0.57, -1.17]]}, {"site": "O3", "mean": -1.39, "tensor": [[-0.8, -0.23, 0.06], [-0.16, -1.38, 0.2], [0.21, 0.55, -1.98]]}, {"site": "O4", "mean": -1.53, "tensor": [[-0.95, 0.45, 0.54], [0.42, -1.7, -0.6], [0.58, -0.8, -1.94]]}, {"site": "O5", "mean": -1.64, "tensor": [[-1.04, 0.8, -0.3], [0.68, -2.65, 0.05], [-0.39, 0.34, -1.21]]}, {"site": "O6", "mean": -1.6, "tensor": [[-1.28, -0.12, 0.24], [-0.33, -2.24, 0.46], [0.31, 0.38, -1.28]]}, {"site": "O7", "mean": -1.6, "tensor": [[-0.74, 0.33, -0.51], [0.32, -1.35, 0.29], [-0.23, 0.22, -2.71]]}]}, "ground_state": {"method": "r²SCAN+rVV10", "program": "dft", "energy_above_hull_meV_per_atom": 148, "magnetic_order": "ferromagnetic", "kind_of_order_is_decided_in_this_method": false}, "notes_on_the_results": {"notes": ["The remaining notes are on the crystal's structure and ground state.", "The magnetic order is undecided, since the lowest states are too close to rank with confidence."]}, "run_times": {"this_property": ["HSE06 single point (45 atoms, 12 k-points, spin-polarised): 57 s on 16 vCPUs (AMD EPYC).", "HSE06 DFPT permittivity and Born charges with their ground state (45 atoms, 12 k-points, further k-points of its own for the field's response, spin-polarised): 7.1 min on 32 vCPUs (AMD EPYC).", "Together these used 4.0 vCPU-hours."]}}